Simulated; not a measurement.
{"property": "adsorption energy", "adsorbate": "NH3", "adsorbate_name": "ammonia", "adsorbate_formula": "H3N", "surface": "dried amorphous SiO₂, with strained, exposed Si and 1.4 free OH per nm²", "series": ["Adsorption of the hydrides of C, N, O and F on dried amorphous SiO₂, with strained, exposed Si and 1.4 free OH per nm², changing the element", "Adsorption of the hydrides of group 15 on dried amorphous SiO₂, with strained, exposed Si and 1.4 free OH per nm², changing the element", "Adsorption of ammonia and the methylamines on dried amorphous SiO₂, with strained, exposed Si and 1.4 free OH per nm², changing the number of methyl groups", "Adsorption of ammonia and the primary amines, RNH2, on dried amorphous SiO₂, with strained, exposed Si and 1.4 free OH per nm², changing the group R", "Adsorption of NHx on dried amorphous SiO₂, with strained, exposed Si and 1.4 free OH per nm², changing the number of H", "Adsorption of NH3 on amorphous SiO₂, changing how the surface is ended"], "definition": "The energy of the slab with one adsorbate, less those of the relaxed clean slab and the free adsorbate, so that a negative one means binding. It has no zero-point, thermal or spin–orbit term.", "method": "Plane-wave PAW DFT, with a dipole correction and Gaussian smearing of 0.01 eV, extrapolated to none. r²SCAN+rVV10 relaxed the slabs at a cutoff of 570 eV with the Γ point. rev-vdW-DF2, RPBE-D3, HSE06-D3 and ωB97M-V are self-consistent single points on those structures, at 510 eV (570 for ωB97M-V). D3 is the dftd3 library's, with zero damping for RPBE and Becke–Johnson damping for HSE06. The free adsorbate is in a box, at Γ. The DFT code's cutoffs are the middle of a smooth edge, and its single points have its search for lower electronic states. The slab's runs have no spin, and that with the adsorbate was tested for a magnetic state.", "slab": "The slab was cut from a glass that the learned potential PET-MAD-S 1.6 quenched from the melt, and that r²SCAN+rVV10 relaxed to zero stress. Its lower part is held, and the cut bonds there are capped with H or OH. That potential chose which silanols to condense, and annealed the top, and r²SCAN+rVV10 then chose among several forms. Its cell has 58 O, 29 Si and 8 H, and one adsorbate on one side, which is 0.69 per nm².", "search": "The learned potential PET-MAD with D3 proposed poses from 80 starts and 48 further moves. DFT took a few steps in 10 trials, and went on to relax 5. The search was for the whole molecule, and didn't look for its reactions, whose products may lie much lower. Starts were put in contact, so a barrier may lie between the gas and a structure here.", "known_errors": "Against 14 measured energies of small molecules on hydroxylated silica, r²SCAN+rVV10 failed our check. It missed them by 0.51 eV on average (95% of their mean), mostly binding too strongly, and changes between like cases by 0.30 eV (326%). The other methods' errors in the energies were 83% in rev-vdW-DF2, 78% in RPBE-D3, 101% in HSE06-D3 and 93% in ωB97M-V. All but one of those cases set a powder against the best site of a small patch of glass, which has deep hollows and strained Si. They leave out additions across a Si–O bond, by a rule made after the first results. On quartz, the one crystal, r²SCAN+rVV10's error was 5%. In 76 adsorptions of molecules on silicon and, less often, its oxide and nitride, mostly weak ones, the mean differences from our values corrected to CCSD(T) were 8% (0.05 eV) for r²SCAN+rVV10, 10% for rev-vdW-DF2, 12% for ωB97M-V, 15% for RPBE-D3 and 17% for HSE06-D3. In 70 random cases, two searches that were at least as thorough as this one differed by over 0.05 eV in five (by up to 1.2 eV, or about 50%), and in a sixth only one of them found a minimum with the molecule whole. So a lower structure is missed in a few per cent or more. In 25 cases, 1.3 to 2 times the area moved the energy by 0.02 eV on average (1%), and 0.19 at most. In 27 cases on nine crystalline faces, a slab half as thick again moved it by 0.01 eV on average (1%) and 0.08 at most, but on rutile TiO₂(110) the thickness moved it by up to 0.3 eV (12%). ", "notes": ["This is one patch of 1.5 nm² of one glass, whose sites differ from each other and from other patches'. It has strained small rings, and hollows about 5 Å deep. Its two silanols are a vicinal pair, with no hydrogen bond. One top Si is strongly flattened, and may be unusually reactive.", "The energies here count from a higher, metastable form."], "in_r²SCAN+rVV10": {"geometry": {"about": "A bond here is a distance within 0.4 Å of the sum of two covalent radii, or 0.3 Å with H.", "binding": "Its N is bonded to 1 Si of the surface.", "bonds_to_the_surface": {"adsorbate N (which had bonds to 3 H) to surface Si (which had bonds to 4 O)": {"ang": [1.9], "bond_index_ICOBI": [0.5]}}, "height_of_its_lowest_N_over_the_outermost_O_ang": 0.38, "its_most_changed_bonds_free_and_adsorbed_ang": {"N–H": [[1.013, 1.018], [1.013, 1.016], [1.013, 1.015]]}, "angles_free_and_adsorbed_deg": {"at its bonded N": [[106.4, 106.5, 106.5], [108.0, 108.1, 110.9]]}, "largest_move_in_the_slab_but_for_H_ang": {"O": 0.41}, "shortest_distance_to_its_periodic_images_ang": 10.59}, "parts_of_the_energy_eV": {"straining_the_slab": 0.91, "straining_the_adsorbate": 0.01, "joining_the_two_in_those_shapes": -2.5}, "rVV10's_term_within_the_whole_eV": -0.12, "bader_charges_e": {"net_on_the_adsorbate's_atoms": 0.07, "at_its_closest_bonds_before_and_after": {"adsorbate N (which had bonds to 3 H)": [-1.05, -1.25], "surface Si (which had bonds to 4 O)": [3.31, 3.32]}}, "dipole_of_the_free_adsorbate_debye": 1.5, "shift_of_the_vacuum_level_on_adsorption_eV": -1.07, "vibrations": {"about": "Harmonic and unscaled. The slab is fixed but for atoms bonded to the adsorbate (unless 6.5 or more times as heavy as their partner), so some modes are partly the slab's. The zero-point change is with all of it fixed. The adsorbed list has only modes with over 12% of their kinetic energy on the adsorbate. Modes against the surface are rough, and those under 100 cm⁻¹ aren't listed.", "free_per_cm": [3594, 3594, 3467, 1668, 1667, 1039], "adsorbed_per_cm": [3564, 3542, 3435, 1645, 1626, 1313, 849, 804, 594, 556, 341, 242, 114], "change_of_zero_point_energy_on_adsorption_eV": 0.16}, "other_relaxed_structures": [{"binding": "No atom of it is within bonding distance of the surface. It accepts 1 hydrogen bond.", "energy_from_the_same_zero_eV": -0.7}], "structure": {"about": "In Å, from the slab's nearest atom, with z along the outward normal.", "cell_ang": [[12.048, 0.0, 0.0], [-0.184, 12.041, 0.0], [0.0, 0.0, 27.0]], "adsorbate": ["N 0.77 -0.14 1.73", "H 0.19 0.31 2.42", "H 0.93 -1.11 1.97", "H 1.67 0.33 1.72"], "nearest_atoms_of_the_slab": ["Si 0.00 0.00 0.00", "O -0.72 1.47 0.55", "O 0.98 -1.38 -0.43", "O 1.02 0.97 -0.93", "O -1.51 -0.84 0.16", "Si -2.06 2.27 0.22", "Si 2.14 -1.85 -1.47", "O -3.25 1.10 0.50", "O 3.17 -0.67 -1.89", "O 3.10 -3.05 -0.90"]}}, "orbital_levels_from_the_vacuum_eV": {"about": "A thin slab's edges differ from a thick crystal's, and may be those of either face. An empty level within 1.2 eV of the vacuum is left out.", "r²SCAN+rVV10": {"clean_slab_over_the_whole_zone": {"highest_filled": -8.0, "lowest_empty": -2.19}, "free_adsorbate": {"highest_filled": -6.49}, "with_the_adsorbate_on_the_mesh": {"highest_filled": -6.56, "lowest_empty": -1.25, "shares_of_those_on_the_adsorbate": [0.0, 0.17]}}, "HSE06": {"clean_slab_over_the_whole_zone": {"highest_filled": -8.93, "lowest_empty": -2.01}, "free_adsorbate": {"highest_filled": -7.36}, "with_the_adsorbate_on_the_mesh": {"highest_filled": -7.46, "lowest_empty": -1.23, "shares_of_those_on_the_adsorbate": [0.0, 0.33]}}}, "runs_below": "They are those on the slab with its adsorbate, and any that ran out of memory. The references' had like inputs, and are left out with their warnings. The first steps were stopped after six on purpose, which the DFT code can call a failure.", "run_times": ["search for poses with the learned potential PET-MAD-S 1.6.0 and D3 (99 atoms): 1,020 s on 16 vCPUs (AMD EPYC).", "r²SCAN+rVV10 first steps from several poses in the DFT code, 3 runs (99 atoms): 129 to 289 s each on 8 vCPUs (AMD EPYC).", "r²SCAN+rVV10 relaxation, 5 runs (99 atoms): 29 to 130 s each on 8 vCPUs (AMD EPYC).", "r²SCAN+rVV10 forces at displaced structures, for vibrations, in the DFT code (99 atoms): 1,192 s on 8 vCPUs (AMD EPYC).", "r²SCAN+rVV10 single point, 3 runs (99 atoms): 83 to 215 s each on 8 vCPUs (AMD EPYC).", "rev-vdW-DF2 and RPBE single points (99 atoms): 39 s on 8 vCPUs (AMD EPYC).", "HSE06 single point (99 atoms): 17 s on one H200.", "ωB97M-V single point (99 atoms): 17 s on one H200."]}